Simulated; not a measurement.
{"material": "amorphous Zr₀.₆Hf₀.₄O₁.₂₂N₀.₅₂ on GaN", "family": "amorphous insulators on GaN and silicon carbide", "design": {"channel": "GaN", "host": "Zr", "guest": "Hf", "share": 0.4, "nitrogen": 0.3}, "what": "one periodic stack of amorphous Zr₀.₆Hf₀.₄O₁.₂₂N₀.₅₂ and GaN(0001), with two interfaces", "formula": "Ga120Hf16Zr24H18N144O53", "method": "Quenched from the melt with the learned potential PET-MAD, and partly relaxed in r²SCAN with the channel's inner planes held. The barriers use this stack's line-up, HSE06 edges for the channel, and dielectric-dependent PBE0 edges for the vibrating glass. The channel is two mirrored halves, whose backs are capped with hydrogen and face each other across a gap.", "check_against_measurements": {"summary": "Barriers for holes were compared with 18 photoemission values from three groups, mostly of simple oxides on GaN. A change of insulator within one group's values was 0.63 eV off, against 1.03 eV for predicting no change, but among the metal oxides alone it was hardly better than predicting no change. Barriers for electrons failed the same check (1.6 eV off, no better than no change), and oxynitrides, the interface's own dipole and the other properties are unchecked.", "properties": {"barrier for holes": {"bar": "missed, with an error in a change of 0.63 eV, where 0.5 was allowed and predicting no change gives 1.03", "least_change_taken_as_resolved": "0.65 eV"}}, "failed": {"barrier for electrons": "an error in a change of 1.63 eV, against a bar of 0.50 and 1.60 for predicting no change"}}, "known_limit": "Against 12 measured cases on GaN and SiC, ten of this method's conduction edges were within about 0.8 eV, as often high as low. MgO's was about 3 eV too low, and that of an oxide of Al and Ti 1.5 eV too high. So a change in the barrier for electrons between insulators was no better than predicting none.", "caveats": ["By our own rule, a cell is partly crystallised if its cations' strongest Bragg peak is over half a perfect crystal's. Glassy ones have 0.15 to 0.4 of it, and some lie between.", "The hybrid's gaps of these glasses can miss those of real films by about 2 eV either way. Silica's is 9.9 eV against a measured 8.9 (Afanas'ev and Stesmans, 2000), and MgO's barriers on GaN are 2.3 eV for holes and 0.1 for electrons, against a measured 1.2 and 2.8 (Supardan and colleagues, 2019)."], "against_photoemission": "This very pair wasn't compared. In the check's ZrO₂ on GaN, the insulator's conduction edge over the channel's valence edge is 0.32 eV below one group's measured value, and the barrier for holes is 0.75 eV above one group's measured value. Nitrogen moves the valence edge, and this design may miss by another amount.", "quench_ps": 13.8, "partly_crystallised": false, "strongest_bragg_peak_of_the_cations": 0.41, "barriers_ev": {"electrons": 0.445, "holes": 0.341}, "r2scan_gap_at_one_k_point_ev": 2.179, "largest_force_left_ev_angstrom": 0.066, "structure_from_learned_potential": {"lattice_angstrom": [[9.567, 5.524, 0.0], [-9.567, 5.524, 0.0], [0.0, 0.0, 44.751]], "sites_fractional": [["Ga", 0.0043, 0.4964, 0.6261], ["Ga", 0.1624, 0.8293, 0.6231], ["Ga", 0.002, 0.9952, 0.6273], ["Ga", 0.1667, 0.3252, 0.6291], ["Ga", 0.3333, 0.6642, 0.6264], ["Ga", 0.3363, 0.1643, 0.6256], ["Ga", 0.5035, 0.4999, 0.6277], ["Ga", 0.6688, 0.8284, 0.6273], ["Ga", 0.4988, 0.995, 0.6273], ["Ga", 0.6719, 0.3333, 0.6236], ["Ga", 0.8319, 0.6624, 0.6233], ["Ga", 0.8281, 0.1602, 0.6316], ["N", 0.1677, 0.6631, 0.6116], ["N", 0.333, 0.9969, 0.612], ["N", 0.1686, 0.164, 0.6127], ["N", 0.3326, 0.4953, 0.6143], ["N", 0.5015, 0.8284, 0.613], ["N", 0.5024, 0.3333, 0.6124], ["N", 0.6648, 0.6631, 0.6115], ["N", 0.8338, 0.9989, 0.6141], ["N", 0.6666, 0.1616, 0.613], ["N", 0.8399, 0.4984, 0.6111], ["N", 0.9978, 0.8308, 0.6106], ["N", 0.9983, 0.3239, 0.6144], ["Ga", 0.1667, 0.6656, 0.5682], ["Ga", 0.334, 0.0002, 0.5685], ["Ga", 0.1666, 0.1666, 0.5691], ["Ga", 0.333, 0.4988, 0.5697], ["Ga", 0.5005, 0.8326, 0.5692], ["Ga", 0.5001, 0.3338, 0.5687], ["Ga", 0.6657, 0.6665, 0.5684], ["Ga", 0.8334, 0.0005, 0.57], ["Ga", 0.6674, 0.1652, 0.5692], ["Ga", 0.8348, 0.5, 0.5679], ["Ga", 0.9997, 0.8339, 0.5678], ["Ga", 0.9993, 0.3307, 0.57], ["N", 0.0, 0.5, 0.5546], ["N", 0.1667, 0.8333, 0.5546], ["N", 0.0, 0.0, 0.5546], ["N", 0.1667, 0.3333, 0.5546], ["N", 0.3333, 0.6667, 0.5546], ["N", 0.3333, 0.1667, 0.5546], ["N", 0.5, 0.5, 0.5546], ["N", 0.6667, 0.8333, 0.5546], ["N", 0.5, 0.0, 0.5546], ["N", 0.6667, 0.3333, 0.5546], ["N", 0.8333, 0.6667, 0.5546], ["N", 0.8333, 0.1667, 0.5546], ["Ga", 0.0, 0.5, 0.5109], ["Ga", 0.1667, 0.8333, 0.5109], ["Ga", 0.0, 0.0, 0.5109], ["Ga", 0.1667, 0.3333, 0.5109], ["Ga", 0.3333, 0.6667, 0.5109], ["Ga", 0.3333, 0.1667, 0.5109], ["Ga", 0.5, 0.5, 0.5109], ["Ga", 0.6667, 0.8333, 0.5109], ["Ga", 0.5, 0.0, 0.5109], ["Ga", 0.6667, 0.3333, 0.5109], ["Ga", 0.8333, 0.6667, 0.5109], ["Ga", 0.8333, 0.1667, 0.5109], ["N", 0.1667, 0.6667, 0.4966], ["N", 0.3333, 1.0, 0.4966], ["N", 0.1667, 0.1667, 0.4966], ["N", 0.3333, 0.5, 0.4966], ["N", 0.5, 0.8333, 0.4966], ["N", 0.5, 0.3333, 0.4966], ["N", 0.6667, 0.6667, 0.4966], ["N", 0.8333, 1.0, 0.4966], ["N", 0.6667, 0.1667, 0.4966], ["N", 0.8333, 0.5, 0.4966], ["N", 0.0, 0.8333, 0.4966], ["N", 1.0, 0.3333, 0.4966], ["Ga", 0.1667, 0.6667, 0.4529], ["Ga", 0.3333, 1.0, 0.4529], ["Ga", 0.1667, 0.1667, 0.4529], ["Ga", 0.3333, 0.5, 0.4529], ["Ga", 0.5, 0.8333, 0.4529], ["Ga", 0.5, 0.3333, 0.4529], ["Ga", 0.6667, 0.6667, 0.4529], ["Ga", 0.8333, 1.0, 0.4529], ["Ga", 0.6667, 0.1667, 0.4529], ["Ga", 0.8333, 0.5, 0.4529], ["Ga", 0.0, 0.8333, 0.4529], ["Ga", 1.0, 0.3333, 0.4529], ["N", 0.0, 0.5, 0.4386], ["N", 0.1667, 0.8333, 0.4386], ["N", 0.0, 0.0, 0.4386], ["N", 0.1667, 0.3333, 0.4386], ["N", 0.3333, 0.6667, 0.4386], ["N", 0.3333, 0.1667, 0.4386], ["N", 0.5, 0.5, 0.4386], ["N", 0.6667, 0.8333, 0.4386], ["N", 0.5, 0.0, 0.4386], ["N", 0.6667, 0.3333, 0.4386], ["N", 0.8333, 0.6667, 0.4386], ["N", 0.8333, 0.1667, 0.4386], ["Ga", 0.0, 0.5, 0.3948], ["Ga", 0.1667, 0.8333, 0.3948], ["Ga", 0.0, 0.0, 0.3948], ["Ga", 0.1667, 0.3333, 0.3948], ["Ga", 0.3333, 0.6667, 0.3948], ["Ga", 0.3333, 0.1667, 0.3948], ["Ga", 0.5, 0.5, 0.3948], ["Ga", 0.6667, 0.8333, 0.3948], ["Ga", 0.5, 0.0, 0.3948], ["Ga", 0.6667, 0.3333, 0.3948], ["Ga", 0.8333, 0.6667, 0.3948], ["Ga", 0.8333, 0.1667, 0.3948], ["N", 0.1667, 0.6667, 0.3805], ["N", 0.3333, 1.0, 0.3805], ["N", 0.1667, 0.1667, 0.3805], ["N", 0.3333, 0.5, 0.3805], ["N", 0.5, 0.8333, 0.3805], ["N", 0.5, 0.3333, 0.3805], ["N", 0.6667, 0.6667, 0.3805], ["N", 0.8333, 1.0, 0.3805], ["N", 0.6667, 0.1667, 0.3805], ["N", 0.8333, 0.5, 0.3805], ["N", 0.0, 0.8333, 0.3805], ["N", 1.0, 0.3333, 0.3805], ["H", 0.3333, 1.0, 0.3577], ["H", 0.1667, 0.1667, 0.3577], ["H", 0.3333, 0.5, 0.3577], ["H", 0.5, 0.8333, 0.3577], ["H", 0.6667, 0.6667, 0.3577], ["H", 0.6667, 0.1667, 0.3577], ["H", 0.8333, 0.5, 0.3577], ["H", 0.0, 0.8333, 0.3577], ["H", 1.0, 0.3333, 0.3577], ["Ga", 0.0035, 0.5046, 0.9995], ["Ga", 0.1682, 0.8344, 0.0006], ["Ga", 0.0001, 0.0005, 0.0006], ["Ga", 0.1724, 0.3439, 0.0008], ["Ga", 0.3414, 0.6754, 0.9998], ["Ga", 0.3317, 0.1671, 0.9992], ["Ga", 0.5047, 0.5036, 0.9972], ["Ga", 0.6727, 0.8364, 0.0024], ["Ga", 0.5029, 0.0042, 0.0012], ["Ga", 0.6669, 0.3354, 1.0], ["Ga", 0.8394, 0.6691, 0.0002], ["Ga", 0.8386, 0.1716, 0.9987], ["N", 0.1714, 0.6674, 0.0143], ["N", 0.3357, 0.0041, 0.0146], ["N", 0.1684, 0.1723, 0.0139], ["N", 0.3415, 0.5074, 0.0137], ["N", 0.5059, 0.8391, 0.015], ["N", 0.5, 0.3351, 0.0132], ["N", 0.6693, 0.6667, 0.0143], ["N", 0.8363, 0.006, 0.0145], ["N", 0.6707, 0.1709, 0.0137], ["N", 0.8343, 0.4995, 0.0144], ["N", 0.0028, 0.8369, 0.0152], ["N", 0.0035, 0.3381, 0.0139], ["Ga", 0.1673, 0.6664, 0.0579], ["Ga", 0.3335, 0.0007, 0.0581], ["Ga", 0.1672, 0.1674, 0.0578], ["Ga", 0.3351, 0.5013, 0.0576], ["Ga", 0.5004, 0.8338, 0.0584], ["Ga", 0.4999, 0.3338, 0.0574], ["Ga", 0.6667, 0.6657, 0.0579], ["Ga", 0.8342, 0.0015, 0.0582], ["Ga", 0.6676, 0.1674, 0.0577], ["Ga", 0.8335, 0.4998, 0.0579], ["Ga", 0.0003, 0.8338, 0.0583], ["Ga", 0.0003, 0.334, 0.0578], ["N", 0.0, 0.5, 0.0723], ["N", 0.1667, 0.8333, 0.0723], ["N", 0.0, 0.0, 0.0723], ["N", 0.1667, 0.3333, 0.0723], ["N", 0.3333, 0.6667, 0.0723], ["N", 0.3333, 0.1667, 0.0723], ["N", 0.5, 0.5, 0.0723], ["N", 0.6667, 0.8333, 0.0723], ["N", 0.5, 0.0, 0.0723], ["N", 0.6667, 0.3333, 0.0723], ["N", 0.8333, 0.6667, 0.0723], ["N", 0.8333, 0.1667, 0.0723], ["Ga", 0.0, 0.5, 0.1161], ["Ga", 0.1667, 0.8333, 0.1161], ["Ga", 0.0, 0.0, 0.1161], ["Ga", 0.1667, 0.3333, 0.1161], ["Ga", 0.3333, 0.6667, 0.1161], ["Ga", 0.3333, 0.1667, 0.1161], ["Ga", 0.5, 0.5, 0.1161], ["Ga", 0.6667, 0.8333, 0.1161], ["Ga", 0.5, 0.0, 0.1161], ["Ga", 0.6667, 0.3333, 0.1161], ["Ga", 0.8333, 0.6667, 0.1161], ["Ga", 0.8333, 0.1667, 0.1161], ["N", 0.1667, 0.6667, 0.1304], ["N", 0.3333, 1.0, 0.1304], ["N", 0.1667, 0.1667, 0.1304], ["N", 0.3333, 0.5, 0.1304], ["N", 0.5, 0.8333, 0.1304], ["N", 0.5, 0.3333, 0.1304], ["N", 0.6667, 0.6667, 0.1304], ["N", 0.8333, 1.0, 0.1304], ["N", 0.6667, 0.1667, 0.1304], ["N", 0.8333, 0.5, 0.1304], ["N", 0.0, 0.8333, 0.1304], ["N", 1.0, 0.3333, 0.1304], ["Ga", 0.1667, 0.6667, 0.1741], ["Ga", 0.3333, 1.0, 0.1741], ["Ga", 0.1667, 0.1667, 0.1741], ["Ga", 0.3333, 0.5, 0.1741], ["Ga", 0.5, 0.8333, 0.1741], ["Ga", 0.5, 0.3333, 0.1741], ["Ga", 0.6667, 0.6667, 0.1741], ["Ga", 0.8333, 1.0, 0.1741], ["Ga", 0.6667, 0.1667, 0.1741], ["Ga", 0.8333, 0.5, 0.1741], ["Ga", 0.0, 0.8333, 0.1741], ["Ga", 1.0, 0.3333, 0.1741], ["N", 0.0, 0.5, 0.1884], ["N", 0.1667, 0.8333, 0.1884], ["N", 0.0, 0.0, 0.1884], ["N", 0.1667, 0.3333, 0.1884], ["N", 0.3333, 0.6667, 0.1884], ["N", 0.3333, 0.1667, 0.1884], ["N", 0.5, 0.5, 0.1884], ["N", 0.6667, 0.8333, 0.1884], ["N", 0.5, 0.0, 0.1884], ["N", 0.6667, 0.3333, 0.1884], ["N", 0.8333, 0.6667, 0.1884], ["N", 0.8333, 0.1667, 0.1884], ["Ga", 0.0, 0.5, 0.2321], ["Ga", 0.1667, 0.8333, 0.2321], ["Ga", 0.0, 0.0, 0.2321], ["Ga", 0.1667, 0.3333, 0.2321], ["Ga", 0.3333, 0.6667, 0.2321], ["Ga", 0.3333, 0.1667, 0.2321], ["Ga", 0.5, 0.5, 0.2321], ["Ga", 0.6667, 0.8333, 0.2321], ["Ga", 0.5, 0.0, 0.2321], ["Ga", 0.6667, 0.3333, 0.2321], ["Ga", 0.8333, 0.6667, 0.2321], ["Ga", 0.8333, 0.1667, 0.2321], ["N", 0.1667, 0.6667, 0.2464], ["N", 0.3333, 1.0, 0.2464], ["N", 0.1667, 0.1667, 0.2464], ["N", 0.3333, 0.5, 0.2464], ["N", 0.5, 0.8333, 0.2464], ["N", 0.5, 0.3333, 0.2464], ["N", 0.6667, 0.6667, 0.2464], ["N", 0.8333, 1.0, 0.2464], ["N", 0.6667, 0.1667, 0.2464], ["N", 0.8333, 0.5, 0.2464], ["N", 0.0, 0.8333, 0.2464], ["N", 1.0, 0.3333, 0.2464], ["H", 0.3333, 1.0, 0.2692], ["H", 0.1667, 0.1667, 0.2692], ["H", 0.3333, 0.5, 0.2692], ["H", 0.5, 0.8333, 0.2692], ["H", 0.6667, 0.6667, 0.2692], ["H", 0.6667, 0.1667, 0.2692], ["H", 0.8333, 0.5, 0.2692], ["H", 0.0, 0.8333, 0.2692], ["H", 1.0, 0.3333, 0.2692], ["O", 0.1782, 0.3204, 0.6721], ["N", 0.4723, 0.9656, 0.6684], ["N", 0.5294, 0.6908, 0.9077], ["Hf", 0.9121, 0.9801, 0.8171], ["N", 0.9147, 0.5337, 0.8361], ["Zr", 0.1994, 0.4707, 0.8036], ["O", 0.0083, 0.3115, 0.8893], ["N", 0.5133, 0.5049, 0.9532], ["Hf", 0.4906, 0.3248, 0.9321], ["O", 0.8567, 0.062, 0.7788], ["O", 0.6544, 0.3271, 0.956], ["O", 0.1959, 0.4507, 0.8477], ["Hf", 0.5561, 0.8739, 0.9338], ["O", 0.8454, 0.2014, 0.9577], ["Hf", 0.1815, 0.1188, 0.6964], ["O", 0.3777, 0.5447, 0.7163], ["Hf", 0.7863, 0.5462, 0.8717], ["O", 0.2267, 0.5915, 0.9031], ["Zr", 0.0051, 0.5279, 0.7547], ["O", 0.2453, 0.8982, 0.7931], ["Zr", 0.0192, 0.9232, 0.7532], ["N", 0.8344, 0.7232, 0.8968], ["O", 0.0103, 0.1652, 0.8407], ["O", 0.8281, 0.6566, 0.6638], ["O", 0.0159, 0.4781, 0.6678], ["N", 0.1705, 0.8228, 0.9594], ["O", 0.4037, 0.5156, 0.7995], ["Zr", 0.3079, 0.8191, 0.7616], ["O", 0.6174, 0.4954, 0.7224], ["O", 0.4978, 0.9939, 0.9594], ["N", 0.9193, 0.5155, 0.9003], ["O", 0.891, 0.5491, 0.7173], ["O", 0.1392, 0.806, 0.6647], ["Zr", 0.2737, 0.0827, 0.8151], ["Hf", 0.8115, 0.3401, 0.8131], ["Hf", 0.0735, 0.5166, 0.8747], ["N", 0.9862, 0.3679, 0.7896], ["O", 0.6375, 0.3563, 0.8377], ["O", 0.7232, 0.2096, 0.8988], ["Hf", 0.007, 0.685, 0.9338], ["O", 0.3538, 0.1804, 0.6676], ["Zr", 0.6076, 0.6783, 0.7044], ["O", 0.4269, 0.1511, 0.9032], ["N", 0.0453, 0.8897, 0.8355], ["N", 0.8024, 0.148, 0.6764], ["Zr", 0.8429, 0.3524, 0.6938], ["Zr", 0.8551, 0.9918, 0.6939], ["N", 0.7358, 0.1635, 0.8426], ["Hf", 0.184, 0.2788, 0.8681], ["Zr", 0.1494, 0.1809, 0.94], ["Zr", 0.1863, 0.4801, 0.6956], ["O", 0.3856, 0.6955, 0.9586], ["N", 0.0239, 0.0941, 0.7259], ["Hf", 0.6719, 0.8629, 0.7674], ["Hf", 0.8422, 0.1282, 0.8757], ["N", 0.8411, 0.7869, 0.7211], ["N", 0.0041, 0.3711, 0.7246], ["Hf", 0.5735, 0.2064, 0.8718], ["Zr", 0.6995, 0.6846, 0.9365], ["O", 0.079, 0.1031, 0.8966], ["Hf", 0.6022, 0.0446, 0.7034], ["Zr", 0.2973, 0.8229, 0.6891], ["O", 0.0021, 0.0226, 0.9598], ["Zr", 0.6296, 0.7812, 0.8684], ["Zr", 0.5041, 0.4346, 0.8241], ["Zr", 0.7684, 0.6224, 0.7567], ["N", 0.4206, 0.038, 0.8433], ["O", 0.6867, 0.8372, 0.9602], ["O", 0.6301, 0.6039, 0.849], ["O", 0.8347, 0.8159, 0.7821], ["O", 0.7024, 0.9607, 0.9004], ["O", 0.7913, 0.4328, 0.7712], ["N", 0.996, 0.7136, 0.768], ["O", 0.5249, 0.505, 0.6694], ["O", 0.6424, 0.1675, 0.7885], ["Hf", 0.5865, 0.2704, 0.7615], ["O", 0.6213, 0.4009, 0.8949], ["O", 0.9876, 0.5089, 0.9576], ["O", 0.685, 0.8199, 0.6689], ["O", 0.31, 0.3519, 0.9069], ["O", 0.1516, 0.9342, 0.718], ["O", 0.3986, 0.1842, 0.7821], ["O", 0.2096, 0.356, 0.7665], ["O", 0.8406, 0.9348, 0.8612], ["O", 0.5811, 0.4466, 0.7802], ["O", 0.6885, 0.8895, 0.8165], ["O", 0.1858, 0.6955, 0.8451], ["Zr", 0.4207, 0.4547, 0.7528], ["O", 0.4837, 0.8292, 0.8528], ["Zr", 0.0101, 0.901, 0.8813], ["Zr", 0.5271, 0.3372, 0.6906], ["N", 0.0174, 0.994, 0.669], ["O", 0.4101, 0.9393, 0.7265], ["O", 0.4255, 0.9029, 0.9071], ["O", 0.4917, 0.8686, 0.7803], ["N", 0.3189, 0.162, 0.9553], ["Zr", 0.0062, 0.2294, 0.7567], ["Hf", 0.3469, 0.541, 0.9295], ["Hf", 0.319, 0.8601, 0.8698], ["O", 0.1906, 0.366, 0.9584], ["O", 0.367, 0.2754, 0.7234], ["O", 0.6905, 0.352, 0.6647], ["N", 0.6732, 0.9229, 0.7234], ["N", 0.5897, 0.6653, 0.7529], ["N", 0.6357, 0.2385, 0.7186], ["Zr", 0.8265, 0.3397, 0.9345], ["O", 0.3052, 0.6577, 0.6686], ["N", 0.1591, 0.8597, 0.8985], ["Zr", 0.9637, 0.7371, 0.694], ["O", 0.1939, 0.6289, 0.7834], ["Zr", 0.0563, 0.7276, 0.8154], ["Zr", 0.5721, 0.9939, 0.8205], ["Zr", 0.318, 0.9743, 0.9351], ["N", 0.8493, 0.6712, 0.9586], ["N", 0.3244, 0.2644, 0.8406], ["O", 0.1923, 0.6715, 0.7248], ["O", 0.0966, 0.0589, 0.7886]]}, "structure_after_r2scan": {"lattice_angstrom": [[9.567, 5.524, 0.0], [-9.567, 5.524, 0.0], [0.0, 0.0, 44.751]], "sites_fractional": [["Ga", 0.0039, 0.4968, 0.626], ["Ga", 0.1617, 0.8297, 0.6234], ["Ga", 0.9995, 0.9947, 0.6281], ["Ga", 0.1642, 0.3249, 0.629], ["Ga", 0.3327, 0.6638, 0.6267], ["Ga", 0.3358, 0.1656, 0.6267], ["Ga", 0.5019, 0.4997, 0.6274], ["Ga", 0.6678, 0.8299, 0.6281], ["Ga", 0.4976, 0.9951, 0.6271], ["Ga", 0.6705, 0.3337, 0.6239], ["Ga", 0.8299, 0.6625, 0.6239], ["Ga", 0.8267, 0.1618, 0.6323], ["N", 0.1678, 0.664, 0.6117], ["N", 0.3314, 0.9983, 0.6122], ["N", 0.1675, 0.1634, 0.6133], ["N", 0.3307, 0.4947, 0.6142], ["N", 0.5006, 0.8281, 0.613], ["N", 0.5009, 0.3331, 0.6124], ["N", 0.6635, 0.6644, 0.6117], ["N", 0.8329, 0.9997, 0.6145], ["N", 0.6655, 0.1625, 0.613], ["N", 0.8391, 0.4994, 0.6114], ["N", 0.9966, 0.8307, 0.611], ["N", 0.9974, 0.3246, 0.6141], ["Ga", 0.1668, 0.6658, 0.5684], ["Ga", 0.3339, 0.0006, 0.5687], ["Ga", 0.1665, 0.1664, 0.5695], ["Ga", 0.3326, 0.4989, 0.5697], ["Ga", 0.5005, 0.8326, 0.5693], ["Ga", 0.4998, 0.3335, 0.5688], ["Ga", 0.6657, 0.6669, 0.5686], ["Ga", 0.8333, 0.0007, 0.5703], ["Ga", 0.6674, 0.1654, 0.5694], ["Ga", 0.8348, 0.5003, 0.5682], ["Ga", 0.9994, 0.8339, 0.5681], ["Ga", 0.999, 0.3306, 0.57], ["N", 0.0, 0.5, 0.5546], ["N", 0.1667, 0.8333, 0.5546], ["N", 0.0, 0.0, 0.5546], ["N", 0.1667, 0.3333, 0.5546], ["N", 0.3333, 0.6667, 0.5546], ["N", 0.3333, 0.1667, 0.5546], ["N", 0.5, 0.5, 0.5546], ["N", 0.6667, 0.8333, 0.5546], ["N", 0.5, 0.0, 0.5546], ["N", 0.6667, 0.3333, 0.5546], ["N", 0.8333, 0.6667, 0.5546], ["N", 0.8333, 0.1667, 0.5546], ["Ga", 0.0, 0.5, 0.5109], ["Ga", 0.1667, 0.8333, 0.5109], ["Ga", 0.0, 0.0, 0.5109], ["Ga", 0.1667, 0.3333, 0.5109], ["Ga", 0.3333, 0.6667, 0.5109], ["Ga", 0.3333, 0.1667, 0.5109], ["Ga", 0.5, 0.5, 0.5109], ["Ga", 0.6667, 0.8333, 0.5109], ["Ga", 0.5, 0.0, 0.5109], ["Ga", 0.6667, 0.3333, 0.5109], ["Ga", 0.8333, 0.6667, 0.5109], ["Ga", 0.8333, 0.1667, 0.5109], ["N", 0.1667, 0.6667, 0.4966], ["N", 0.3333, 1.0, 0.4966], ["N", 0.1667, 0.1667, 0.4966], ["N", 0.3333, 0.5, 0.4966], ["N", 0.5, 0.8333, 0.4966], ["N", 0.5, 0.3333, 0.4966], ["N", 0.6667, 0.6667, 0.4966], ["N", 0.8333, 1.0, 0.4966], ["N", 0.6667, 0.1667, 0.4966], ["N", 0.8333, 0.5, 0.4966], ["N", 0.0, 0.8333, 0.4966], ["N", 1.0, 0.3333, 0.4966], ["Ga", 0.1667, 0.6667, 0.4529], ["Ga", 0.3333, 1.0, 0.4529], ["Ga", 0.1667, 0.1667, 0.4529], ["Ga", 0.3333, 0.5, 0.4529], ["Ga", 0.5, 0.8333, 0.4529], ["Ga", 0.5, 0.3333, 0.4529], ["Ga", 0.6667, 0.6667, 0.4529], ["Ga", 0.8333, 1.0, 0.4529], ["Ga", 0.6667, 0.1667, 0.4529], ["Ga", 0.8333, 0.5, 0.4529], ["Ga", 0.0, 0.8333, 0.4529], ["Ga", 1.0, 0.3333, 0.4529], ["N", 0.0, 0.5, 0.4386], ["N", 0.1667, 0.8333, 0.4386], ["N", 0.0, 0.0, 0.4386], ["N", 0.1667, 0.3333, 0.4386], ["N", 0.3333, 0.6667, 0.4386], ["N", 0.3333, 0.1667, 0.4386], ["N", 0.5, 0.5, 0.4386], ["N", 0.6667, 0.8333, 0.4386], ["N", 0.5, 0.0, 0.4386], ["N", 0.6667, 0.3333, 0.4386], ["N", 0.8333, 0.6667, 0.4386], ["N", 0.8333, 0.1667, 0.4386], ["Ga", 0.0, 0.5, 0.3948], ["Ga", 0.1667, 0.8333, 0.3948], ["Ga", 0.0, 0.0, 0.3948], ["Ga", 0.1667, 0.3333, 0.3948], ["Ga", 0.3333, 0.6667, 0.3948], ["Ga", 0.3333, 0.1667, 0.3948], ["Ga", 0.5, 0.5, 0.3948], ["Ga", 0.6667, 0.8333, 0.3948], ["Ga", 0.5, 0.0, 0.3948], ["Ga", 0.6667, 0.3333, 0.3948], ["Ga", 0.8333, 0.6667, 0.3948], ["Ga", 0.8333, 0.1667, 0.3948], ["N", 0.1667, 0.6667, 0.3805], ["N", 0.3333, 1.0, 0.3805], ["N", 0.1667, 0.1667, 0.3805], ["N", 0.3333, 0.5, 0.3805], ["N", 0.5, 0.8333, 0.3805], ["N", 0.5, 0.3333, 0.3805], ["N", 0.6667, 0.6667, 0.3805], ["N", 0.8333, 1.0, 0.3805], ["N", 0.6667, 0.1667, 0.3805], ["N", 0.8333, 0.5, 0.3805], ["N", 0.0, 0.8333, 0.3805], ["N", 1.0, 0.3333, 0.3805], ["H", 0.3333, 1.0, 0.3577], ["H", 0.1667, 0.1667, 0.3577], ["H", 0.3333, 0.5, 0.3577], ["H", 0.5, 0.8333, 0.3577], ["H", 0.6667, 0.6667, 0.3577], ["H", 0.6667, 0.1667, 0.3577], ["H", 0.8333, 0.5, 0.3577], ["H", 0.0, 0.8333, 0.3577], ["H", 1.0, 0.3333, 0.3577], ["Ga", 0.9998, 0.504, 0.9992], ["Ga", 0.1644, 0.8327, 0.0005], ["Ga", 0.9977, 0.0001, 0.0011], ["Ga", 0.1692, 0.3426, 0.0015], ["Ga", 0.338, 0.6737, 1.0], ["Ga", 0.3285, 0.1662, 0.9994], ["Ga", 0.5016, 0.5029, 0.997], ["Ga", 0.6696, 0.8362, 0.0019], ["Ga", 0.4994, 0.0029, 0.001], ["Ga", 0.6657, 0.3348, 0.9998], ["Ga", 0.8359, 0.6691, 0.0004], ["Ga", 0.8359, 0.171, 0.9988], ["N", 0.1682, 0.6661, 0.0143], ["N", 0.3326, 0.0026, 0.0146], ["N", 0.1659, 0.1717, 0.0145], ["N", 0.3389, 0.5065, 0.014], ["N", 0.5032, 0.8383, 0.0149], ["N", 0.4986, 0.3347, 0.013], ["N", 0.666, 0.6669, 0.0143], ["N", 0.8333, 0.005, 0.0146], ["N", 0.6679, 0.1697, 0.0137], ["N", 0.8319, 0.4995, 0.0144], ["N", 0.0001, 0.8363, 0.0155], ["N", 0.0004, 0.338, 0.0141], ["Ga", 0.1668, 0.6662, 0.0578], ["Ga", 0.333, 0.0005, 0.058], ["Ga", 0.1669, 0.1673, 0.058], ["Ga", 0.335, 0.5013, 0.0576], ["Ga", 0.5002, 0.8339, 0.0583], ["Ga", 0.4998, 0.3338, 0.0572], ["Ga", 0.6662, 0.6659, 0.0577], ["Ga", 0.8335, 0.0012, 0.0581], ["Ga", 0.6671, 0.1673, 0.0576], ["Ga", 0.8332, 0.4998, 0.0579], ["Ga", 1.0, 0.8337, 0.0583], ["Ga", 0.9998, 0.3341, 0.0577], ["N", 0.0, 0.5, 0.0723], ["N", 0.1667, 0.8333, 0.0723], ["N", 0.0, 0.0, 0.0723], ["N", 0.1667, 0.3333, 0.0723], ["N", 0.3333, 0.6667, 0.0723], ["N", 0.3333, 0.1667, 0.0723], ["N", 0.5, 0.5, 0.0723], ["N", 0.6667, 0.8333, 0.0723], ["N", 0.5, 0.0, 0.0723], ["N", 0.6667, 0.3333, 0.0723], ["N", 0.8333, 0.6667, 0.0723], ["N", 0.8333, 0.1667, 0.0723], ["Ga", 0.0, 0.5, 0.1161], ["Ga", 0.1667, 0.8333, 0.1161], ["Ga", 0.0, 0.0, 0.1161], ["Ga", 0.1667, 0.3333, 0.1161], ["Ga", 0.3333, 0.6667, 0.1161], ["Ga", 0.3333, 0.1667, 0.1161], ["Ga", 0.5, 0.5, 0.1161], ["Ga", 0.6667, 0.8333, 0.1161], ["Ga", 0.5, 0.0, 0.1161], ["Ga", 0.6667, 0.3333, 0.1161], ["Ga", 0.8333, 0.6667, 0.1161], ["Ga", 0.8333, 0.1667, 0.1161], ["N", 0.1667, 0.6667, 0.1304], ["N", 0.3333, 1.0, 0.1304], ["N", 0.1667, 0.1667, 0.1304], ["N", 0.3333, 0.5, 0.1304], ["N", 0.5, 0.8333, 0.1304], ["N", 0.5, 0.3333, 0.1304], ["N", 0.6667, 0.6667, 0.1304], ["N", 0.8333, 1.0, 0.1304], ["N", 0.6667, 0.1667, 0.1304], ["N", 0.8333, 0.5, 0.1304], ["N", 0.0, 0.8333, 0.1304], ["N", 1.0, 0.3333, 0.1304], ["Ga", 0.1667, 0.6667, 0.1741], ["Ga", 0.3333, 1.0, 0.1741], ["Ga", 0.1667, 0.1667, 0.1741], ["Ga", 0.3333, 0.5, 0.1741], ["Ga", 0.5, 0.8333, 0.1741], ["Ga", 0.5, 0.3333, 0.1741], ["Ga", 0.6667, 0.6667, 0.1741], ["Ga", 0.8333, 1.0, 0.1741], ["Ga", 0.6667, 0.1667, 0.1741], ["Ga", 0.8333, 0.5, 0.1741], ["Ga", 0.0, 0.8333, 0.1741], ["Ga", 1.0, 0.3333, 0.1741], ["N", 0.0, 0.5, 0.1884], ["N", 0.1667, 0.8333, 0.1884], ["N", 0.0, 0.0, 0.1884], ["N", 0.1667, 0.3333, 0.1884], ["N", 0.3333, 0.6667, 0.1884], ["N", 0.3333, 0.1667, 0.1884], ["N", 0.5, 0.5, 0.1884], ["N", 0.6667, 0.8333, 0.1884], ["N", 0.5, 0.0, 0.1884], ["N", 0.6667, 0.3333, 0.1884], ["N", 0.8333, 0.6667, 0.1884], ["N", 0.8333, 0.1667, 0.1884], ["Ga", 0.0, 0.5, 0.2321], ["Ga", 0.1667, 0.8333, 0.2321], ["Ga", 0.0, 0.0, 0.2321], ["Ga", 0.1667, 0.3333, 0.2321], ["Ga", 0.3333, 0.6667, 0.2321], ["Ga", 0.3333, 0.1667, 0.2321], ["Ga", 0.5, 0.5, 0.2321], ["Ga", 0.6667, 0.8333, 0.2321], ["Ga", 0.5, 0.0, 0.2321], ["Ga", 0.6667, 0.3333, 0.2321], ["Ga", 0.8333, 0.6667, 0.2321], ["Ga", 0.8333, 0.1667, 0.2321], ["N", 0.1667, 0.6667, 0.2464], ["N", 0.3333, 1.0, 0.2464], ["N", 0.1667, 0.1667, 0.2464], ["N", 0.3333, 0.5, 0.2464], ["N", 0.5, 0.8333, 0.2464], ["N", 0.5, 0.3333, 0.2464], ["N", 0.6667, 0.6667, 0.2464], ["N", 0.8333, 1.0, 0.2464], ["N", 0.6667, 0.1667, 0.2464], ["N", 0.8333, 0.5, 0.2464], ["N", 0.0, 0.8333, 0.2464], ["N", 1.0, 0.3333, 0.2464], ["H", 0.3333, 1.0, 0.2692], ["H", 0.1667, 0.1667, 0.2692], ["H", 0.3333, 0.5, 0.2692], ["H", 0.5, 0.8333, 0.2692], ["H", 0.6667, 0.6667, 0.2692], ["H", 0.6667, 0.1667, 0.2692], ["H", 0.8333, 0.5, 0.2692], ["H", 0.0, 0.8333, 0.2692], ["H", 1.0, 0.3333, 0.2692], ["O", 0.1694, 0.3133, 0.672], ["N", 0.4693, 0.9669, 0.6679], ["N", 0.516, 0.6873, 0.9074], ["Hf", 0.8968, 0.9857, 0.8168], ["N", 0.8958, 0.5389, 0.8352], ["Zr", 0.1964, 0.4929, 0.8049], ["O", 0.9855, 0.3079, 0.892], ["N", 0.5063, 0.5019, 0.9531], ["Hf", 0.4897, 0.3221, 0.9335], ["O", 0.841, 0.0796, 0.7823], ["O", 0.653, 0.3253, 0.9562], ["O", 0.1744, 0.445, 0.8481], ["Hf", 0.5434, 0.8694, 0.9331], ["O", 0.8419, 0.2003, 0.958], ["Hf", 0.1704, 0.1132, 0.6956], ["O", 0.3682, 0.5246, 0.7149], ["Hf", 0.7691, 0.5443, 0.8713], ["O", 0.2105, 0.5858, 0.9046], ["Zr", 0.0014, 0.5348, 0.7546], ["O", 0.2273, 0.9464, 0.7806], ["Zr", 0.0362, 0.933, 0.7567], ["N", 0.8265, 0.7233, 0.8969], ["O", 0.9914, 0.1643, 0.8427], ["O", 0.8182, 0.6608, 0.6643], ["O", 0.0172, 0.4779, 0.6674], ["N", 0.159, 0.8186, 0.9594], ["O", 0.3968, 0.5246, 0.8017], ["Zr", 0.2982, 0.8344, 0.7599], ["O", 0.6339, 0.5097, 0.7203], ["O", 0.488, 0.9901, 0.9595], ["N", 0.9047, 0.5144, 0.9001], ["O", 0.9017, 0.5633, 0.716], ["O", 0.139, 0.8061, 0.6648], ["Zr", 0.2601, 0.0915, 0.8169], ["Hf", 0.7965, 0.3404, 0.8115], ["Hf", 0.0616, 0.5144, 0.876], ["N", 0.9833, 0.3836, 0.7902], ["O", 0.6283, 0.3586, 0.8388], ["O", 0.704, 0.2037, 0.899], ["Hf", 0.9941, 0.6849, 0.9333], ["O", 0.3518, 0.1874, 0.6691], ["Zr", 0.6062, 0.6676, 0.7019], ["O", 0.4145, 0.1479, 0.9035], ["N", 0.0417, 0.8932, 0.8346], ["N", 0.8001, 0.1527, 0.6762], ["Zr", 0.8462, 0.3628, 0.6944], ["Zr", 0.8478, 0.9961, 0.697], ["N", 0.7217, 0.1648, 0.8423], ["Hf", 0.1674, 0.2773, 0.8692], ["Zr", 0.1433, 0.1799, 0.9399], ["Zr", 0.1811, 0.474, 0.6957], ["O", 0.3755, 0.6908, 0.959], ["N", 0.0287, 0.1024, 0.7274], ["Hf", 0.6619, 0.8703, 0.7672], ["Hf", 0.8257, 0.1249, 0.8757], ["N", 0.8373, 0.7963, 0.7206], ["N", 0.0011, 0.3744, 0.7251], ["Hf", 0.559, 0.2055, 0.8717], ["Zr", 0.6913, 0.684, 0.9357], ["O", 0.0633, 0.0995, 0.8972], ["Hf", 0.603, 0.0588, 0.7029], ["Zr", 0.2986, 0.8213, 0.6884], ["O", 0.9989, 0.0229, 0.9606], ["Zr", 0.614, 0.7766, 0.8671], ["Zr", 0.4866, 0.4233, 0.8233], ["Zr", 0.7672, 0.636, 0.756], ["N", 0.4012, 0.0342, 0.8419], ["O", 0.6765, 0.8355, 0.9598], ["O", 0.6148, 0.5985, 0.8496], ["O", 0.8339, 0.8352, 0.7804], ["O", 0.688, 0.9557, 0.9], ["O", 0.7832, 0.4358, 0.7695], ["N", 0.9831, 0.7154, 0.7691], ["O", 0.519, 0.5022, 0.6689], ["O", 0.6171, 0.1755, 0.789], ["Hf", 0.5732, 0.2871, 0.7605], ["O", 0.6079, 0.3987, 0.8955], ["O", 0.9759, 0.5077, 0.9577], ["O", 0.6785, 0.8254, 0.67], ["O", 0.2911, 0.3493, 0.9074], ["O", 0.1495, 0.9369, 0.7179], ["O", 0.4061, 0.2414, 0.7913], ["O", 0.2056, 0.3781, 0.7676], ["O", 0.8253, 0.9289, 0.8605], ["O", 0.5887, 0.4751, 0.7795], ["O", 0.6722, 0.8861, 0.8159], ["O", 0.1729, 0.6899, 0.8461], ["Zr", 0.4152, 0.4656, 0.7549], ["O", 0.4713, 0.8324, 0.8524], ["Zr", 0.9994, 0.9009, 0.8806], ["Zr", 0.5303, 0.3397, 0.6917], ["N", 0.0109, 0.986, 0.6701], ["O", 0.4114, 0.9422, 0.725], ["O", 0.4103, 0.8975, 0.907], ["O", 0.4788, 0.8775, 0.7797], ["N", 0.3136, 0.1606, 0.956], ["Zr", 0.0024, 0.2313, 0.7593], ["Hf", 0.3379, 0.5374, 0.9296], ["Hf", 0.3051, 0.8595, 0.8696], ["O", 0.184, 0.362, 0.9595], ["O", 0.4047, 0.2837, 0.7315], ["O", 0.6888, 0.3561, 0.6647], ["N", 0.6908, 0.9647, 0.7266], ["N", 0.5785, 0.6765, 0.7497], ["N", 0.6388, 0.25, 0.7186], ["Zr", 0.8261, 0.3362, 0.9332], ["O", 0.3061, 0.6549, 0.669], ["N", 0.1481, 0.8611, 0.8989], ["Zr", 0.9614, 0.7532, 0.6932], ["O", 0.1832, 0.6552, 0.7866], ["Zr", 0.0417, 0.7197, 0.8158], ["Zr", 0.5597, 0.9975, 0.8197], ["Zr", 0.3078, 0.9714, 0.9354], ["N", 0.8393, 0.6729, 0.9589], ["N", 0.3099, 0.2629, 0.8441], ["O", 0.1963, 0.6765, 0.7265], ["O", 0.084, 0.0838, 0.7895]]}, "definitions": "The barrier for holes is the channel's valence edge less the insulator's, and that for electrons is the insulator's conduction edge less the channel's. By our own rule, the glass's valence edge passes over one filled level for every 20 anions, which in oxides usually puts it 0.2 to 0.7 eV under the highest, and with nitrogen can put it further. Its conduction edge passes over up to as many empty levels that are spread over fewer than ten atoms.", "run_times": ["r²SCAN and HSE06 on the channel's crystal (4 atoms): 11 s on 16 vCPUs (Intel Xeon).", "melt, quench and vibrations of the glass with PET-MAD, 6 runs (104 atoms): 1,977 to 2,547 s each on 4 vCPUs (AMD EPYC).", "r²SCAN relaxation of the glass in the DFT code, 6 runs (104 atoms): 116 to 1,051 s each on 16 vCPUs (AMD EPYC, Intel Xeon).", "levels of the glass in the DFT code, once with HSE06 and twice with dielectric-dependent PBE0, 6 runs (104 atoms): 361 to 613 s each on 16 vCPUs (AMD EPYC, Intel Xeon).", "melt and quench of the insulator on the channel with PET-MAD, 10 runs (285 atoms): 1,681 to 1,999 s each on 16 vCPUs (AMD EPYC).", "r²SCAN relaxation of the stack in the DFT code, 10 runs (375 atoms): 446 to 1,885 s each on 16 vCPUs (AMD EPYC, Intel Xeon)."]}